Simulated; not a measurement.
{"formula": "KCl2", "space_group": "C2/m", "property": "refractive index and optical absorption", "method": {"name": "r²SCAN+rVV10 by independent particles, moved to HSE06's gap, without excitons, local fields, phonons or spin–orbit coupling", "program": "dft", "known_error": "In our tests on 54 crystals with direct gaps over 1.2 eV, it missed the refractive index measured below the gap by 3% on average, while Abbe numbers were about a quarter too high, and absorption near the edge was often only half the measured."}, "notes": ["Local fields, which are strong in a molecule or a molecular ion, would lower the index most along its bonds, and can halve the birefringence.", "The onsets share the error of HSE06's gap. In our tests on 150 semiconductors to which it gave 1 to 4 eV, HSE06 missed the measured gap by 0.3 eV on average, and was up to about 1 eV too narrow in ionic ones.", "Coordinates of k are in the reciprocal axes of the conventional cell.", "The remaining notes are on the crystal's structure and ground state.", "The gap of a halide in r²SCAN+rVV10 is typically 25 to 35% too narrow, by our tests."], "structure": {"cell": {"a": 19.704, "b": 4.308, "c": 4.395, "beta": 95.1}, "sites": [["K", "4i", 0.1616, 0, 0.2083], ["Cl", "4i", 0.3206, 0, 0.2895], ["Cl", "4i", 0.4518, 0, 0.0891]], "relaxed_in": "r²SCAN+rVV10", "starting_structure": "a calculated one from the Open Quantum Materials Database"}, "values": {"refractive_index_at_long_wavelengths": 1.76, "electronic_permittivity": 3.21, "refractive_index_at_589_nm": 1.84, "refractive_index_at_589_nm_by_polarisation": {"at 25° from c": 1.52, "along b": 1.53, "at 20° from a": 2.48}, "birefringence_at_long_wavelengths": 0.736, "birefringence_at_589_nm": 0.955, "abbe_number": 11, "onset_of_direct_absorption_at_1_per_μm_eV": 3.72, "onset_above_band_gap_eV": 0.0, "onset_of_direct_absorption_at_10_per_μm_eV": 3.76, "direct_absorption_at_589_nm_per_μm": 0, "efficiency_of_an_ideal_solar_cell_0.5_μm_thick_by_direct_absorption_percent": 0.5}, "ground_state": {"method": "r²SCAN+rVV10", "program": "dft", "energy_above_hull_meV_per_atom": 23, "magnetic_order": "none"}, "notes_on_the_results": {"notes": ["Every transition is moved up by 0.81 eV, which makes the least direct gap 3.72 eV, as in HSE06. That is also its band gap.", "The transition across r²SCAN+rVV10's least direct gap, at the zone-boundary point k = (1, 0, 0), is allowed: its Kane energy 2|p|²/m is 3.40 eV, as a mean over polarisations.", "Some polarisation reaches 1 per μm at 3.72 eV, and at 4.04 eV all of them do, a spread of 0.32 eV. The first polarisation lies at 21° from a and the last at 25° from c, 89° apart.", "Up to 11 eV, the mean ε₂, smoothed by 0.1 eV, has peaks of 13 at 4.0 eV, 3.6 at 8.8 eV and 2.9 at 9.8 eV.", "The mean indices, the absorption, its onsets and the efficiency are from n and k averaged over the three principal polarisations, whose permittivities are the eigenvalues of the complex tensor. The electronic permittivity is the mean of those eigenvalues in the static limit, and so needn't be the mean index squared.", "At photon energies where a polarisation has a negative ε₁ and an ε₂ under 0.05, it reflects light and hardly absorbs it, so its k counts as zero in the absorption, the onsets and the efficiency."]}, "run_times": {"this_property": ["HSE06 single point with band energies (6 atoms, 64 k-points, bands at 4 k-points): 7 s on 16 vCPUs (AMD EPYC).", "r²SCAN+rVV10 single point with independent-particle optics (6 atoms, 100 k-points, 56 bands, k·p interpolation between the k-points): 25 s on 4 vCPUs (Intel Xeon).", "r²SCAN+rVV10 single point with independent-particle optics (6 atoms, 100 k-points, 1 k-point for the optics, 15 empty bands): 22 s on 4 vCPUs (Intel Xeon).", "Together these used 5.0 vCPU-minutes."]}}